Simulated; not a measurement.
{"material": "amorphous Al₇₀Mg₃₀ oxide", "nominal_atomic_percent": {"Al": 29.79, "Mg": 12.77, "O": 57.45}, "how_its_cells_were_made": "The learned potential PET-MAD-S 1.6 cooled 6 melts of about 101 atoms (starting temperature 3000 to 3600 K) at 66 to 78 K/ps, with its pressure corrected to DFT's, to 45% of their starting temperature, and then to 300 K in a few ps. VASP, in r²SCAN+rVV10 without spin, then relaxed each glass's atoms and volume at 0 K. Springs kept the hot anions from pairing. So fast a quench leaves more disorder than a real glass has, and the composition may really crystallise or unmix.", "cell": "Number 6 of 6. One cell's values scatter about the glass's.", "atoms_in_the_cell": {"Al": 30, "Mg": 13, "O": 58}, "structure": {"method": "A learned potential's quench, last relaxed in r²SCAN+rVV10 by our DFT code.", "cubic_cell_side_angstrom": 10.426, "positions_angstrom": {"Al": [[8.72, 5.29, 4.05], [9.15, 8.48, 4.83], [9.12, 5.56, 9.3], [7.96, 4.66, 6.99], [0.92, 2.5, 9.22], [4.29, 3.54, 0.96], [9.78, 10.28, 2.55], [9.8, 3.61, 1.28], [8.93, 0.85, 10.12], [5.29, 4.84, 6.21], [2.77, 4.93, 8.32], [7.03, 1.91, 5.65], [2.74, 2.64, 5.1], [1.74, 8.94, 1.21], [6.35, 0.51, 8.82], [6.7, 9.97, 3.71], [6.91, 7.01, 2.99], [6.95, 3.57, 2.75], [2.25, 0.6, 7.33], [1.23, 8.67, 6.6], [7.01, 7.93, 10.25], [3.17, 0.53, 10.23], [1.71, 1.74, 2.17], [7.08, 3.3, 10.15], [2.8, 5.67, 5.57], [1.64, 7.8, 9.29], [0.24, 4.11, 6.58], [3.87, 8.07, 6.02], [4.54, 8.49, 3.05], [9.83, 1.05, 7.11]], "Mg": [[4.85, 0.24, 6.3], [9.56, 2.46, 4.31], [9.47, 7.98, 1.08], [1.18, 4.36, 3.38], [6.67, 7.71, 6.14], [4.51, 8.78, 8.79], [8.92, 8.73, 8.21], [4.63, 1.37, 2.83], [1.64, 5.09, 0.43], [1.79, 7.92, 3.76], [4.02, 6.82, 0.78], [5.82, 5.48, 8.87], [4.2, 5.27, 3.28]], "O": [[8.66, 7.02, 3.91], [0.17, 2.61, 7.62], [6.38, 1.08, 7.19], [9.65, 5.17, 7.7], [5.48, 3.97, 10.2], [3.3, 1.57, 6.35], [1.02, 3.24, 5.05], [8.5, 7.2, 9.54], [1.21, 3.4, 1.67], [9.71, 4.34, 2.98], [1.84, 4.82, 6.84], [2.04, 3.8, 9.43], [4.39, 4.86, 7.73], [7.03, 9.36, 9.25], [6.34, 8.29, 4.18], [7.93, 3.5, 1.26], [5.89, 0.78, 4.68], [7.55, 7.67, 1.48], [9.12, 4.44, 5.54], [0.43, 8.35, 5.08], [0.43, 8.88, 2.5], [9.11, 10.08, 0.93], [6.73, 5.94, 6.95], [8.77, 1.58, 5.9], [3.83, 4.09, 5.09], [0.76, 0.11, 6.55], [5.44, 7.2, 9.84], [7.68, 4.47, 8.95], [5.24, 3.33, 2.49], [10.06, 5.04, 0.23], [2.37, 7.22, 6.34], [4.66, 0.28, 9.27], [7.3, 1.6, 9.87], [0.81, 7.62, 0.38], [10.0, 2.27, 10.39], [1.88, 0.28, 1.16], [4.56, 6.37, 5.43], [2.2, 5.9, 3.91], [3.66, 1.91, 0.92], [2.63, 6.35, 9.38], [0.46, 8.2, 8.1], [6.62, 3.6, 6.22], [2.0, 1.12, 8.98], [8.37, 8.56, 6.36], [0.06, 1.4, 2.9], [3.56, 8.84, 4.48], [9.32, 0.25, 8.55], [3.41, 5.01, 1.38], [8.51, 9.82, 3.72], [7.05, 5.22, 3.43], [7.61, 2.48, 3.89], [2.91, 9.41, 7.17], [5.41, 9.97, 2.45], [5.24, 8.7, 6.92], [2.81, 9.01, 9.97], [5.16, 6.87, 2.49], [3.05, 8.13, 2.06], [2.85, 1.89, 3.52]]}}, "density": {"method": "The volume that VASP's r²SCAN+rVV10 gave after the learned potential's quench.", "known_error": "It was 4% from the measured density (root mean square) in 45 oxide glasses and dense films.", "g_per_cm3": 3.01}, "thermal_conductivity": {"method": "Calculated by the harmonic theory of Allen and Feldman, in r²SCAN+rVV10 without spin, by our plane-wave PAW DFT code. That relaxed the cell's atoms again at its volume, to 0.003 eV/Å, and found its force constants by perturbation theory, at 500 eV and Γ. They were interpolated to 4×4×4 wavevectors, with the long-ranged forces of the Born charges. A mode's diffusivity sums its couplings to the others by the heat flux, and we gave that sum's delta function a Gaussian's standard deviation of 1.4 meV, which is four spacings of the lower half of the modes. The modes have Bose–Einstein statistics, and the structure is frozen at every temperature. Anharmonicity, the long free paths of sound waves, any electrons' heat and a film's interfaces are left out.", "known_error": "It usually reads low, and it failed its check on films. For about 55 bulk oxide glasses at room temperature, it gave a median 0.8 of the measured value, and 0.65 to 1.1 for eight in ten. About a quarter of those were measured as diffusivities, which we multiplied by our own heat capacities. For 19 oxide and nitride films the median was 0.8 too, but that range was 0.5 to 1.6, and it predicted the changes between one laboratory's films no better than assuming none. In–Zn and In–Ga–Zn oxides read 0.45 to 0.75, and no oxide of Hf or Zr could be checked. Other temperatures are nearly unchecked, and the cold values can be much lower still, as Si₃N₄'s was at 100 K.", "at_300_k_w_per_m_k": 1.5, "along_x_y_and_z_at_300_k_w_per_m_k": [1.66, 1.34, 1.5], "by_temperature_w_per_m_k": {"100 K": 0.592, "150 K": 0.935, "200 K": 1.19, "250 K": 1.37, "300 K": 1.5, "400 K": 1.67, "500 K": 1.76, "600 K": 1.82}}, "dielectric_response": {"method": "Perturbation theory in r²SCAN+rVV10 by our DFT code, on a shifted 2×2×2 mesh, with the ions' part from the harmonic modes at Γ. One soft mode can dominate that part in a cell.", "known_error": "These weren't themselves checked against measurements. In 356 oxide cells both constants were a median 2% above those of a method in VASP, whose static constant erred by about 25% against measured oxides. That one was 1.6 to 1.8 times too high for five of nine films with much La or Zr, and only 0.4 to 0.6 of the four highest measured constants, those of Nb₂O₅, SrTa₂O₆, LaLuO₃ and a bismuth borate.", "electronic_dielectric_constant": 2.74, "static_dielectric_constant": 9.02, "mean_born_charges_e": {"Al": 2.65, "Mg": 2.01, "O": -1.82}}, "run_times": ["r²SCAN+rVV10 relaxation, perturbation theory with a field and Allen–Feldman sums in our DFT code (101 atoms): 343 s on 16 vCPUs (AMD EPYC)."]}